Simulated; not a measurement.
{"formula": "LiTlI4", "space_group": "I-4", "property": "spin–orbit splittings at the band edges", "method": {"name": "r²SCAN with spin–orbit coupling", "program": "dft", "known_error": "In our tests on 11 semiconductors with no atom heavier than tellurium, r²SCAN's split-off energies were typically 5% under the measured ones (in Carrier and Wei, arXiv:cond-mat/0403409), while its gaps are usually too narrow, and its spin splittings have had only one test against measurement (Sakano et al., arXiv:1205.3005)."}, "notes": ["The bands, and so the gap, were made self-consistent with spin–orbit coupling, with no atom moved.", "Coordinates of k are in the reciprocal axes of the conventional cell.", "The remaining notes are on the crystal's structure and ground state.", "The gap of a halide in r²SCAN+rVV10 is typically 25 to 35% too narrow, by our tests.", "With spin–orbit coupling a gap in r²SCAN+rVV10 is usually too narrow, so it needn't be nearer the real one than the gap without."], "structure": {"cell": {"a": 6.266, "c": 12.185}, "sites": [["Li", "2a", 0, 0, 0], ["Tl", "2c", 0, 0.5, 0.25], ["I", "8g", 0.2498, 0.2273, 0.381]], "relaxed_in": "r²SCAN+rVV10", "starting_structure": "a calculated one from the Alexandria database"}, "values": {"r²SCAN_gap_without_the_coupling_eV": 1.5, "r²SCAN_gap_with_the_coupling_eV": 1.26, "valence_top_at": "Γ", "conduction_bottom_at": "near k = (0.03, 0, 1)", "valence_split_off_energy_eV": 0.89, "valence_spin_splitting_meV": 0, "valence_spin_splitting_coefficient_α_eV_Å": 0.09, "conduction_spin_splitting_meV": 13, "conduction_spin_splitting_coefficient_α_eV_Å": 0.23}, "ground_state": {"method": "r²SCAN+rVV10", "program": "dft", "energy_above_hull_meV_per_atom": 49, "magnetic_order": "none"}, "notes_on_the_results": {"notes": ["Without the coupling, the valence edge at Γ has three levels within 38 meV. With it, the second pair of levels there lies 25 meV lower than the first, and the third 903 meV lower. That fits one threefold level which the crystal field has split, with a split-off energy of 890 meV, though the levels' orbitals weren't examined.", "Without the coupling, the conduction edge isn't a threefold level that lies clear of the other bands, so it gets no split-off energy.", "Spins at the valence edge: the band's two branches lie within 1 meV of each other. Near Γ they part by 2αk, with a linear coefficient α of 0.09 eV Å across [0 0 1] and next to nothing along it. The spins turn the opposite way to k as k goes round the point, in Dresselhaus's pattern. Their component along any one axis makes up at most 50% of their squared length, with each direction of k weighted by its splitting squared. Rashba's pattern makes up 0% of the spins' squared length, with the same weights.", "Spins at the conduction edge: the band's two branches lie 13 meV apart. The edge lies 0.028 Å⁻¹ from the zone-boundary point k = (0, 0, 1), where time reversal makes them meet, and 2.2 meV lower than the band there. Near that point they part by 2αk, with a linear coefficient α of 0.23 eV Å across [0 0 1] and next to nothing along it. The spins turn the opposite way to k as k goes round the point, in Dresselhaus's pattern. Their component along any one axis makes up at most 50% of their squared length, with each direction of k weighted by its splitting squared. Rashba's pattern makes up 0% of the spins' squared length, with the same weights."]}, "run_times": {"this_property": ["r²SCAN single point, 2 runs (6 atoms): 6 s (36 k-points) and 12 s (144 k-points) on 4 vCPUs (Intel Xeon).", "r²SCAN single point with band energies, 2 runs (6 atoms, 36 k-points): 9 s (bands at 12 k-points) and 19 s (bands at 62 k-points) on 4 vCPUs (Intel Xeon).", "r²SCAN+SOC single point with band energies (6 atoms, 36 k-points, with a search for the band edges over many further k-points): 25 s on 16 vCPUs (Intel Xeon).", "Together these used 9.7 vCPU-minutes."]}}